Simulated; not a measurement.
{"material": "amorphous SiO₂/largely crystalline HfO₂ with an oxide layer of 50% Al and 50% Eu", "family": "dipole layers between amorphous silica and largely crystalline hafnia", "design": {"dopant": "Eu", "codopant": "Al", "share": 50}, "added_cations_1e14_per_cm2": {"Al": 3.63, "Eu": 3.63}, "method": "Learned potentials made this structure. NEP89 quenched the two films, and PET-MAD relaxed them, and then, with every mass set to 25 u, melted the middle of the stack at 5000 K, held it at 3200 K for 4.5 ps, cooled it to 1400 K in 9 ps and then to 100 K, and relaxed it. r²SCAN in VASP at 420 eV (PAW, Γ point, dipole correction) then relaxed it for up to 12 steps, towards 0.12 eV/Å. Atoms tagged 0 stayed where the potentials put them, and those tagged 2 moved as one body. A threshold shift is the vacuum step of a blank, which is the same stack with a layer of HfO₂, less this stack's. The learned potential is poor for open 4f shells, so it melted Y in place of Eu, and only the DFT relaxation tells the two apart. There Eu is trivalent, with its 4f electrons held in the core, so their levels are left out of the gap. Our DFT code has no PAW file of Eu, Gd or Yb with 4f in the core, so VASP calculated these cells. The undoped ones are our DFT code's.", "check_against_measurements": "This method missed its check: for six elements, differences between mean shifts were 0.32 V off, where 0.25 was allowed and predicting no change gives 0.44. That supports a large change's direction, and not its size. The other quantities are unchecked. Measured with Al alone, in other stacks: +40 mV for each 10¹⁴/cm² (Suarez-Segovia et al., IEEE Electron Device Letters), and +0.12 V for 0.56 nm of its oxide (Zheng et al., IEEE Transactions on Electron Devices, 2022). No measured shift was compared for Eu.", "limits": "There is no silicon channel, gate metal or fixed charge, and the layer was put at the interface by hand. The potentials have no explicit long-range electrostatics. PET-MAD's energies favour large dipoles more than r²SCAN's do, so it probably exaggerates differences between layers. The slab's free faces can set its gap. The melt's height is fixed by an assumed volume for each oxide, which the added thickness mostly repeats.", "note": "This is one small glass. Its step scatters from glass to glass by 0.6 to 1.2 V, depending on the layer, so only the mean of many is a prediction. A state's shares are of its weight inside VASP's PAW spheres, and another division would give other shares.", "zero_of_the_shifts": "The blank only adds HfO₂ to HfO₂, which should shift nothing, yet its vacuum step lies 0.26 ± 0.05 V from that of the stack with no layer, for an unknown cause. So the zero of these shifts is unsure by about that much, and those from the blank were mostly more negative than the measured ones. This layer's mean shift is negative from the blank and positive from the stack with no layer, so the calculation doesn't show which way it moves a threshold.", "threshold_shift_of_all_cells_V": {"mean": -0.202, "standard_error": 0.072, "cells": 128, "mean_from_the_stack_with_no_layer": 0.062}, "r2SCAN": {"vacuum_step_hafnia_less_silica_eV": -0.746, "slab_gap_eV": 4.283, "highest_filled_state_shares": {"O": 0.94, "Si": 0.0, "Hf": 0.06, "Al": 0.0, "Eu": 0.0}, "lowest_empty_state_shares": {"O": 0.35, "Si": 0.11, "Hf": 0.22, "Al": 0.02, "Eu": 0.3}, "threshold_shift_V": -0.229, "largest_force_left_eV_per_angstrom": 0.313, "dopants": {"Al": {"effective_coordination_number": 3.94, "oxygen_bond_angstrom": 1.765, "share_of_its_oxygens_on_Si": 0.46, "share_of_its_oxygens_on_Hf": 0.38}, "Eu": {"effective_coordination_number": 5.34, "oxygen_bond_angstrom": 2.308, "share_of_its_oxygens_on_Si": 0.38, "share_of_its_oxygens_on_Hf": 0.56}}, "Si_O_Si_bridges": 41, "oxygens_on_one_Si": 13, "O_O_bonds": 0}, "structure_from_the_learned_potentials": {"cell_angstrom": [10.5, 10.5, 29.0], "elements": "O O O O O O Si O Si Si Si O O O O O Si Si Si O O O O O O Si Si Si O O O Si O O O O Si O O O O Si O O O O Si Si O O Si Si O O Si O O O O O Si Si Si Si O O O Si O O O Si O O Hf O O Hf O Hf O O O Hf O Hf O O O O Hf O Hf Hf Hf Hf O O O O O O Hf O O O Hf O Hf O O O O Hf O O Hf Hf O O O Hf O O Hf O Hf O O O Hf Hf O O O Hf Hf O O O O Hf O O O O O O O O Al O O O Al Eu Eu O Eu Eu Al O O Al", "tags": "10111001101101000101001001100010000101111001000010001111001111100101010121112212222122111221211121121122211112112222121221122112211122122111222111111111111111111111", "positions_angstrom": [[8.173, 2.766, 9.846], [5.072, 6.774, 6.578], [5.876, 5.866, 9.919], [8.291, 4.471, 11.896], [1.583, 0.483, 12.588], [7.881, 7.636, 6.241], [1.552, 8.604, 6.584], [7.759, 7.651, 10.758], [4.362, 5.275, 9.808], [4.148, 9.952, 6.416], [9.161, 3.584, 10.814], [4.395, 7.249, 13.032], [2.979, 3.093, 6.486], [2.213, 3.161, 11.777], [3.766, 5.393, 8.308], [9.77, 1.144, 8.673], [4.413, 2.364, 6.717], [8.564, 8.124, 12.095], [8.202, 1.289, 9.077], [4.289, 3.77, 10.326], [1.189, 4.68, 8.067], [5.832, 3.13, 6.409], [5.152, 8.264, 10.665], [2.469, 7.542, 7.448], [9.342, 5.638, 5.52], [4.111, 5.791, 13.828], [3.607, 2.61, 11.241], [9.357, 4.074, 5.967], [6.7, 7.83, 8.433], [0.802, 9.751, 7.447], [0.969, 6.901, 9.875], [0.252, 5.694, 8.928], [4.373, 0.968, 5.869], [9.897, 6.681, 7.928], [2.63, 5.498, 5.985], [0.071, 5.392, 12.726], [3.447, 0.871, 8.87], [6.856, 2.508, 13.575], [0.769, 9.694, 9.941], [4.677, 2.303, 12.447], [2.651, 5.26, 13.531], [7.42, 2.819, 6.689], [1.883, 1.278, 8.687], [5.306, 4.775, 13.364], [0.444, 3.66, 5.879], [4.423, 2.023, 8.305], [1.805, 4.212, 6.61], [0.62, 0.262, 8.686], [2.434, 8.534, 11.632], [3.784, 10.035, 8.009], [9.432, 7.019, 6.388], [6.34, 7.835, 6.855], [3.47, 6.255, 10.781], [9.973, 4.716, 9.935], [6.402, 7.409, 9.946], [4.324, 9.974, 12.741], [8.34, 2.939, 5.281], [7.462, 1.465, 7.622], [7.964, 9.422, 12.78], [3.668, 1.12, 10.485], [5.386, 3.16, 13.68], [2.699, 9.896, 12.86], [3.924, 7.612, 11.52], [3.541, 6.37, 7.033], [8.438, 3.956, 7.365], [7.453, 0.334, 10.132], [2.795, 9.296, 5.711], [9.007, 5.369, 13.047], [5.598, 9.187, 6.291], [10.072, 2.551, 11.68], [0.24, 7.899, 5.844], [0.863, 8.28, 10.705], [7.885, 2.953, 21.701], [3.762, 8.537, 16.693], [0.116, 4.725, 18.357], [0.103, 10.31, 17.049], [7.884, 9.954, 21.702], [4.046, 1.199, 22.198], [6.325, 10.474, 14.438], [1.381, 6.448, 23.293], [7.928, 1.201, 23.658], [10.413, 6.45, 21.9], [10.412, 2.95, 21.902], [10.127, 8.199, 17.483], [2.676, 4.699, 23.67], [1.381, 2.948, 23.294], [1.561, 4.825, 16.535], [3.914, 4.67, 20.104], [8.299, 9.258, 17.721], [7.928, 4.701, 23.657], [6.636, 2.948, 23.288], [1.476, 4.723, 19.775], [9.298, 4.699, 22.186], [2.738, 3.033, 19.514], [3.813, 10.054, 19.519], [7.591, 9.678, 19.503], [0.235, 1.199, 23.714], [4.168, 6.224, 15.36], [8.586, 4.861, 14.552], [5.489, 1.198, 23.719], [8.876, 0.833, 19.633], [1.992, 1.765, 16.02], [1.382, 9.948, 23.294], [0.234, 4.7, 23.716], [2.635, 6.452, 21.712], [6.262, 8.217, 15.953], [9.774, 1.401, 17.954], [9.272, 6.284, 17.681], [4.801, 9.374, 14.942], [10.411, 9.948, 21.903], [3.768, 8.116, 20.049], [2.347, 10.25, 18.337], [5.159, 9.949, 21.906], [6.635, 6.448, 23.287], [2.676, 1.202, 23.671], [5.488, 8.198, 23.719], [2.767, 6.293, 19.689], [9.298, 1.199, 22.186], [4.625, 2.976, 15.067], [2.633, 2.953, 21.711], [7.886, 6.453, 21.701], [8.008, 6.454, 19.448], [3.685, 2.863, 17.831], [2.676, 8.201, 23.668], [4.048, 8.198, 22.197], [9.133, 8.136, 19.87], [2.582, 6.652, 16.549], [5.488, 4.698, 23.719], [7.928, 8.2, 23.656], [0.777, 2.605, 18.754], [5.443, 7.786, 17.865], [2.127, 10.083, 16.392], [0.234, 8.198, 23.716], [5.159, 2.949, 21.906], [3.869, 1.397, 20.148], [6.635, 9.948, 23.288], [9.299, 8.199, 22.186], [2.625, 9.359, 14.382], [5.619, 9.878, 18.64], [6.54, 7.86, 19.678], [5.16, 6.448, 21.905], [4.046, 4.698, 22.198], [2.633, 9.955, 21.712], [9.188, 4.827, 19.854], [6.743, 6.213, 17.788], [9.559, 0.967, 14.091], [1.223, 6.784, 18.36], [9.241, 8.028, 15.691], [9.982, 3.284, 16.743], [8.368, 6.878, 13.143], [1.396, 4.282, 12.874], [8.24, 1.345, 16.627], [3.917, 6.39, 18.026], [0.707, 3.11, 14.088], [0.286, 1.62, 12.999], [7.785, 6.506, 15.841], [8.576, 2.684, 14.959], [4.103, 0.397, 16.036], [8.256, 9.973, 15.35], [6.464, 0.47, 12.218], [1.064, 3.259, 15.844], [10.168, 8.239, 11.77], [1.273, 8.175, 16.26], [3.768, 2.113, 16.29]]}, "structure_after_r2SCAN": {"cell_angstrom": [10.5, 10.5, 29.0], "elements": "O O O O O O Si O Si Si Si O O O O O Si Si Si O O O O O O Si Si Si O O O Si O O O O Si O O O O Si O O O O Si Si O O Si Si O O Si O O O O O Si Si Si Si O O O Si O O O Si O O Hf O O Hf O Hf O O O Hf O Hf O O O O Hf O Hf Hf Hf Hf O O O O O O Hf O O O Hf O Hf O O O O Hf O O Hf Hf O O O Hf O O Hf O Hf O O O Hf Hf O O O Hf Hf O O O O Hf O O O O O O O O Al O O O Al Eu Eu O Eu Eu Al O O Al", "tags": "10111001101101000101001001100010000101111001000010001111001111100101010121112212222122111221211121121122211112112222121221122112211122122111222111111111111111111111", "positions_angstrom": [[8.159, 2.756, 9.821], [5.072, 6.774, 6.578], [5.933, 5.819, 9.88], [8.341, 4.387, 11.876], [1.641, 0.363, 12.616], [7.881, 7.636, 6.241], [1.552, 8.604, 6.584], [7.874, 7.509, 10.716], [4.389, 5.297, 9.801], [4.148, 9.952, 6.416], [9.196, 3.523, 10.779], [4.566, 7.159, 12.949], [2.979, 3.093, 6.486], [2.182, 3.071, 11.652], [3.766, 5.393, 8.308], [9.77, 1.144, 8.673], [4.413, 2.364, 6.717], [8.648, 7.991, 12.068], [8.202, 1.289, 9.077], [4.29, 3.792, 10.33], [1.189, 4.68, 8.067], [5.832, 3.13, 6.409], [5.302, 8.277, 10.645], [2.469, 7.542, 7.448], [9.342, 5.638, 5.52], [4.237, 5.718, 13.729], [3.619, 2.584, 11.19], [9.357, 4.074, 5.967], [6.7, 7.83, 8.433], [0.802, 9.751, 7.447], [1.002, 6.878, 9.837], [0.252, 5.694, 8.928], [4.373, 0.968, 5.869], [9.897, 6.681, 7.928], [2.63, 5.498, 5.985], [0.173, 5.282, 12.684], [3.447, 0.871, 8.87], [6.85, 2.272, 13.504], [0.79, 9.67, 9.93], [4.637, 2.261, 12.417], [2.82, 5.099, 13.406], [7.42, 2.819, 6.689], [1.883, 1.278, 8.687], [5.458, 4.664, 13.433], [0.444, 3.66, 5.879], [4.423, 2.023, 8.305], [1.805, 4.212, 6.61], [0.62, 0.262, 8.686], [2.433, 8.451, 11.611], [3.784, 10.035, 8.009], [9.432, 7.019, 6.388], [6.34, 7.835, 6.855], [3.559, 6.352, 10.732], [9.989, 4.684, 9.919], [6.486, 7.349, 9.934], [4.313, 9.711, 12.548], [8.34, 2.939, 5.281], [7.462, 1.465, 7.622], [8.045, 9.29, 12.735], [3.702, 1.088, 10.464], [5.427, 3.022, 13.639], [2.721, 9.744, 12.871], [4.034, 7.705, 11.508], [3.541, 6.37, 7.033], [8.438, 3.956, 7.365], [7.487, 0.274, 10.089], [2.795, 9.296, 5.711], [9.111, 5.245, 13.014], [5.598, 9.187, 6.291], [10.082, 2.438, 11.607], [0.24, 7.899, 5.844], [0.916, 8.245, 10.684], [8.199, 2.505, 21.522], [3.824, 8.313, 16.915], [0.332, 4.384, 18.242], [0.165, 10.036, 16.904], [8.198, 9.506, 21.522], [4.36, 0.751, 22.019], [6.31, 10.078, 14.409], [1.695, 6.0, 23.114], [8.242, 0.753, 23.479], [10.727, 6.002, 21.72], [10.726, 2.502, 21.722], [10.242, 7.897, 17.467], [2.989, 4.251, 23.49], [1.695, 2.5, 23.114], [1.727, 4.549, 16.401], [4.162, 4.212, 19.95], [8.444, 8.918, 17.665], [8.242, 4.252, 23.477], [6.949, 2.5, 23.108], [1.722, 4.292, 19.632], [9.612, 4.251, 22.006], [2.93, 2.586, 19.391], [3.883, 9.635, 19.339], [7.735, 9.351, 19.425], [0.549, 0.75, 23.535], [4.222, 6.334, 15.211], [8.732, 4.653, 14.485], [5.803, 0.75, 23.54], [9.126, 0.446, 19.57], [2.095, 1.472, 15.89], [1.695, 9.5, 23.115], [0.548, 4.252, 23.536], [2.949, 6.004, 21.533], [6.319, 7.919, 16.056], [9.931, 1.104, 17.892], [9.466, 5.955, 17.595], [4.872, 8.964, 15.036], [10.725, 9.5, 21.723], [4.087, 7.66, 19.825], [2.317, 10.046, 18.336], [5.473, 9.5, 21.727], [6.949, 5.999, 23.108], [2.99, 0.754, 23.491], [5.802, 7.749, 23.54], [3.025, 5.817, 19.538], [9.612, 0.751, 22.007], [4.685, 2.765, 15.022], [2.947, 2.505, 21.531], [8.2, 6.004, 21.521], [8.247, 6.079, 19.368], [3.851, 2.519, 17.72], [2.99, 7.753, 23.488], [4.362, 7.75, 22.017], [9.421, 7.734, 19.709], [2.675, 6.39, 16.518], [5.802, 4.25, 23.539], [8.241, 7.752, 23.476], [0.977, 2.244, 18.612], [5.565, 7.411, 17.977], [2.195, 9.826, 16.383], [0.548, 7.749, 23.536], [5.473, 2.5, 21.727], [4.113, 0.941, 19.981], [6.949, 9.499, 23.109], [9.613, 7.75, 22.006], [2.721, 9.126, 14.369], [5.791, 9.505, 18.62], [6.815, 7.523, 19.672], [5.474, 6.0, 21.725], [4.36, 4.25, 22.018], [2.947, 9.506, 21.532], [9.438, 4.44, 19.718], [6.893, 5.859, 17.82], [9.624, 0.831, 14.007], [1.441, 6.414, 18.306], [9.379, 7.744, 15.661], [10.144, 3.01, 16.672], [8.466, 6.751, 13.128], [1.488, 4.175, 12.824], [8.338, 1.073, 16.646], [4.107, 5.943, 17.853], [0.841, 2.952, 13.99], [0.338, 1.518, 12.917], [7.876, 6.23, 15.831], [8.575, 2.463, 14.961], [4.192, 0.077, 16.022], [8.379, 9.707, 15.291], [6.447, 0.274, 12.164], [1.196, 2.984, 15.736], [10.244, 8.158, 11.767], [1.392, 7.913, 16.261], [3.868, 1.794, 16.184]]}, "run_times": ["melt and quench of 2 cells with the learned potential PET-MAD, 64 runs (164 atoms): 2,429 to 6,359 s each on 4 vCPUs (AMD EPYC, Intel Xeon).", "r²SCAN relaxation in VASP, 128 runs (164 atoms): 1,006 to 4,947 s each on 16 vCPUs (AMD EPYC, Intel Xeon).", "HSE06 single point in VASP, 4 runs (164 atoms): 1,212 to 1,855 s each on 16 vCPUs (AMD EPYC)."]}